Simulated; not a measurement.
{"formula": "Cs2LiYbAt6", "space_group": "Fm-3m", "property": "Bader charges", "method": {"name": "r²SCAN+rVV10, with Bader's analysis of the density", "program": "our DFT code", "known_error": "In our tests on over 100 crystals, our DFT code's and VASP's mean charges of an element differed by 0.01 e in the median, and by about 0.3 e at most, in perchlorates, where our DFT code's match a calculation with all the electrons."}, "notes": ["A Bader charge is not an oxidation state: in a salt it's usually smaller, and in an alloy it also counts how the atoms share the space.", "Our own script averages the atoms' charges, and gives any maximum of the density on a bond between two like atoms of a non-metal or metalloid to those atoms.", "Electrons between the atoms, as in an electride, count as an atom's unless the density has a maximum there.", "The values leave out spin–orbit coupling.", "The remaining notes are on the crystal's structure and ground state.", "Nearly all the compounds of At from which the hull is built are copies of like elements' compounds, so a missing competing phase is likelier than usual.", "r²SCAN binds trivalent Yb too weakly, by about 0.6 eV for each Yb atom beyond its usual error, and divalent YbCl₂ by 0.4, in our tests against measurement. It also puts Yb's filled 4f levels too high, which narrows the gap of a compound of divalent Yb or closes it. Spin–orbit coupling, left out unless a result names it, is strong in At. In our r²SCAN tests it raised four astatides' formation energies by 0.2 eV per At atom, lowered KAtF₄'s by as much, and narrowed the astatides' gaps by up to 0.9 eV.", "r²SCAN+rVV10 can give a metal moments that are too large, or that the real one lacks, and can choose the wrong order."], "caution": "The crystal's structure or ground state is in some doubt; see the notes after the results.", "values": {"mean_charges_e": {"Cs": 0.84, "Li": 0.9, "Yb": 1.65, "At": -0.7}, "mean_basin_volumes_Å3": {"Cs": 43.4, "Li": 4.1, "Yb": 16.8, "At": 56.8}}, "structure": {"cell": {"a": 12.148}, "sites": [["Cs", "8c", 0.25, 0.25, 0.25], ["Li", "4a", 0, 0, 0], ["Yb", "4b", 0.5, 0.5, 0.5], ["At", "24e", 0.2462, 0, 0]], "relaxed_in": "r²SCAN+rVV10", "starting_structure": "a guess, made by putting other elements into another crystal's structure, with its cell estimated from like compounds, by learned potentials and a fit to DFT's volumes"}, "ground_state": {"method": "r²SCAN+rVV10", "program": "our DFT code", "energy_above_hull_meV_per_atom": 17, "magnetic_order": "antiferromagnetic", "kind_of_order_is_decided_in_this_method": false}, "notes_on_the_results": {"notes": ["The remaining notes are on the crystal's structure and ground state.", "One compound that might be among its lowest competing phases, Yb₆At₁₃ (structure by analogy, space group P-1, with 38 atoms in its primitive cell), went uncalculated, so the energy above the hull may be too low.", "The magnetic order is undecided, since the states that were compared may fill their orbitals differently.", "In its magnetic order, a distortion shifts atoms by up to 0.01 Å, which is averaged out in the structure that is given.", "A further run with spin–orbit coupling ended with markedly other moments than the ground state's, which may or may not be the coupling's doing."]}, "run_times": {"this_property": ["Our DFT code, r²SCAN+rVV10 single point with Bader charges (20 atoms, 96 k-points, spin-polarised): 3.3 min on 32 vCPUs (Intel Xeon)."]}}